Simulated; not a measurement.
{"formula": "Sr4P2Te", "space_group": "Fd-3m", "property": "dielectric response", "method": {"name": "r²SCAN perturbation theory for the field, and r²SCAN+rVV10 finite displacements for the vibrations, at 0 K", "program": "dft", "known_error": "In our tests against measurements, in r²SCAN, electronic permittivities of main-group and closed-shell compounds were typically 4% too high (65 crystals), and static ones under 20 were 4% off (85, mostly measured at room temperature)."}, "notes": ["The indices and the reflectance, at normal incidence, hold well below the gap and above the vibrations, and the polarisability is by Clausius and Mossotti's relation.", "Tensors have x along a and y in the plane of a and b, and a Born tensor is that of the atom at its site's listed position, with a row for each direction of the field.", "The listed frequencies are harmonic, at Γ and transverse, with each degenerate set given once. Stability away from Γ wasn't calculated.", "The values leave out spin–orbit coupling.", "The remaining notes are on the crystal's structure and ground state.", "The gap in r²SCAN+rVV10 is typically 20 to 30% too narrow, by our tests."], "values": {"static_permittivity": 8.53, "electronic_permittivity": 4.74, "ionic_permittivity": 3.79, "refractive_index": 2.18, "principal_refractive_indices": [2.177, 2.177, 2.177], "birefringence": 0.0, "reflectance_below_the_gap": 0.137, "electronic_polarisability_Å3_per_formula_unit": 36.4, "static_permittivity_tensor": [[8.53, 0, 0], [0, 8.53, 0], [0, 0, 8.53]], "electronic_permittivity_tensor": [[4.74, 0, 0], [0, 4.74, 0], [0, 0, 4.74]], "born_charges_e": [{"site": "Sr", "mean": 1.93, "tensor": [[1.93, 0.07, 0.07], [0.07, 1.93, 0.07], [0.07, 0.07, 1.93]]}, {"site": "P", "mean": -2.76, "tensor": [[-2.76, -0.3, -0.3], [-0.3, -2.76, -0.3], [-0.3, -0.3, -2.76]]}, {"site": "Te", "mean": -2.22}], "infrared_active_frequencies_cm-1": [56, 135, 221, 247], "permittivity_that_each_adds": [1.03, 0.36, 2.36, 0.04], "other_optical_frequencies_cm-1": [57, 61, 91, 100, 112, 132, 151, 153, 177, 190, 205, 278], "highest_polar_longitudinal_frequency_cm-1": 274}, "structure": {"origin_choice": 2, "cell": {"a": 13.007}, "sites": [["Sr", "32e", 0.2322, 0.2322, 0.2322], ["P", "16c", 0, 0, 0], ["Te", "8b", 0.375, 0.375, 0.375]], "relaxed_in": "r²SCAN+rVV10", "starting_structure": "a calculated one from the Alexandria database"}, "ground_state": {"method": "r²SCAN+rVV10", "program": "dft", "energy_above_hull_meV_per_atom": 77, "magnetic_order": "none"}, "notes_on_the_results": {"notes": ["Of the 3.79 that the ions add to the mean permittivity, 2.36 comes from the vibration at 221 cm⁻¹ (kinetic energy 85% P and 15% Sr), 1.03 from that at 56 cm⁻¹ (50% Sr and 44% Te) and 0.36 from that at 135 cm⁻¹ (62% Sr and 32% Te). The polar vibrations' mean frequency, weighted by what each adds and taken over inverse squares, is 97 cm⁻¹.", "The lowest optical vibration's kinetic energy is 50% Sr and 44% Te, and the highest one's 97% P.", "The structure's symmetry forbids piezoelectricity.", "The remaining notes are on the crystal's structure and ground state.", "The crystal's relaxation began in space group I4_1/amd with 14 atoms in the primitive cell, and ended within 0.03 Å of the higher symmetry of space group Fd-3m."]}, "run_times": {"this_property": ["r²SCAN+rVV10 finite-difference Γ-point phonons with their ground state (14 atoms, 3×3×3 k-mesh): 4.7 min on 16 vCPUs (AMD EPYC).", "r²SCAN DFPT permittivity and Born charges with their ground state (14 atoms, 3×3×3 k-mesh, 4×4×4 k-mesh for the field's response in a reduced basis): 2.3 min on 16 vCPUs (AMD EPYC).", "Together these used 1.8 vCPU-hours."]}}